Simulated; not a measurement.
{"formula": "PbY3O6", "space_group": "R-3", "property": "orbital make-up of the electronic states", "method": {"name": "r²SCAN, with Löwdin's projections of the states", "program": "our DFT code", "known_error": "In our tests on 61 crystals, our DFT code and VASP agreed within 0.05 eV on a centre and 1 point on a share nine times in ten, but another choice of orbitals often changes a share by 10 to 60% of itself, and typically moves a centre by 0.1 eV, or by 0.3 for an early metal's d and 0.7 for a metal's p."}, "notes": ["Our DFT code projects the states on free atoms' orbitals, made orthogonal by Löwdin's method, and our own script averages over energy, so counts and shares are approximate.", "A shell's centre is the mean energy of the middle 80% of its filled states, over all its element's atoms, and its marks are the means around their 10% and 90% points. Its count includes its share of the bonds, so a formally empty shell has one too.", "What a shell has below the lowest energy that is counted, as in the 2s bands of N, O and F, is left out, so its count can be short.", "Energies are from the valence-band top, and states are counted down to −12 eV, or −17 for Pb 6s. A shell may have gaps between its marks, so its centre is a mean and needn't be a level. Weight in a distant band can pull a mark far out, and the centre too.", "The shares of the highest filled and the lowest empty state are means over any states that are degenerate with them. Those within 0.3 eV can differ, since a flatter band nearby can outweigh that state.", "The rest of the states lies in shells that aren't named, such as most elements' outer s, or in no orbital, as between the atoms. Most metals' empty p shells aren't projected on, so their neighbours' counts and shares take in part of that weight.", "The d shell of Y is wide enough to take in part of the neighbours' states, so its weight in the filled states can be too high.", "These states are calculated without spin–orbit coupling, which would split Pb 6p.", "The remaining notes are on the crystal's structure and ground state.", "The gap in r²SCAN is typically 20 to 30% too narrow, by our tests."], "values": {"filled_shells": {"Pb 6s": {"electrons_per_atom": 1.4, "centre_eV": -6.29, "lower_mark_eV": -7.9, "upper_mark_eV": -0.1}, "Pb 6p": {"electrons_per_atom": 0.9, "centre_eV": -3.82, "lower_mark_eV": -4.7, "upper_mark_eV": -2.3}, "Y 4d": {"electrons_per_atom": 1.2, "centre_eV": -3.14, "lower_mark_eV": -4.7, "upper_mark_eV": -2.0}, "O 2p": {"electrons_per_atom": 4.9, "centre_eV": -2.65, "lower_mark_eV": -4.2, "upper_mark_eV": -1.6}}, "shares_within_0.3_eV_of_the_valence_band_top_percent": {"O 2p": 62, "Pb 6s": 26, "Y 4d": 7, "the rest": 4}, "shares_within_0.3_eV_of_the_conduction_band_bottom_percent": {"O 2p": 43, "Pb 6s": 36, "Y 4d": 7, "Pb 6p": 1, "the rest": 14}, "shares_of_the_highest_filled_state_percent": {"O 2p": 64, "Pb 6s": 26, "Y 4d": 7, "the rest": 3}, "shares_of_the_lowest_empty_state_percent": {"O 2p": 39, "Pb 6s": 36, "Y 4d": 6, "the rest": 19}}, "structure": {"cell": {"a": 9.773, "c": 11.181}, "sites": [["Pb", "3a", 0, 0, 0], ["Pb", "3b", 0, 0, 0.5], ["Y", "18f", 0.0412, 0.2667, 0.2074], ["O", "18f", 0.0288, 0.2432, 0.4031], ["O", "18f", 0.0308, 0.1839, 0.8744]], "relaxed_in": "r²SCAN", "starting_structure": "a calculated one from the Alexandria database"}, "ground_state": {"method": "r²SCAN", "program": "our DFT code", "energy_above_hull_meV_per_atom": 61, "magnetic_order": "none"}, "run_times": {"this_property": ["Our DFT code, r²SCAN single point with density of states (20 atoms, 4×4×4 k-mesh, 9×9×9 k-mesh for the density of states): 38 s on 16 vCPUs (Intel Xeon)."]}}